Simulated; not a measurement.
{"material": "amorphous SiO₂/largely crystalline HfO₂ with an oxide layer of Ga, at 3.6×10¹⁴ cations/cm²", "family": "thinner and thicker dipole layers between amorphous silica and largely crystalline hafnia", "design": {"dopant": "Ga", "codopant": null, "share": 50, "cations": 4}, "added_cations_1e14_per_cm2": {"Ga": 3.63}, "method": "Learned potentials made this structure. NEP89 quenched the two films, and PET-MAD relaxed them, and then, with every mass set to 25 u, melted the middle of the stack at 5000 K, held it at 3200 K for 4.5 ps, cooled it to 1400 K in 9 ps and then to 100 K, and relaxed it. r²SCAN at 500 eV (PAW, Γ point, dipole correction) then relaxed it for up to 12 steps, towards 0.12 eV/Å. Atoms tagged 0 stayed where the potentials put them, and those tagged 2 moved as one body. The undoped stacks' and crystalline oxides' values were calculated beforehand in the DFT code, with the same PAW files. A threshold shift is the vacuum step of a blank, which is the same stack with a layer of HfO₂, less this stack's. The blank's layer has as many cations as this one. What HSE06 adds to the blank is taken from a blank with eight. No cell was tested for whether bonds still join the silica to the hafnia.", "check_against_measurements": "At this dose the method failed its check. With La, Al and Y, mean shifts from the blank were 0.165 V off, where predicting no shift gives 0.166, though the three came out in the measured order. From the stack with no layer, which wasn't the check's zero, they were 0.05 V off. The measured values were interpolated or scaled from other doses, and the other elements and quantities are unchecked at this one. No measured shift was compared for Ga.", "limits": "There is no silicon channel, gate metal or fixed charge, and the layer was put at the interface by hand. The potentials have no explicit long-range electrostatics. PET-MAD's energies favour large dipoles more than r²SCAN's do, so it probably exaggerates differences between layers. The slab's free faces can set its gap. The melt's height is fixed by an assumed volume for each oxide, which the added thickness mostly repeats.", "note": "This is one small glass. Its step scatters from glass to glass by 0.6 to 1.2 V, depending on the layer, so only the mean of many is a prediction. A state's shares are as the DFT code divides it among the atoms, and another division would give other shares.", "zero_of_the_shifts": "The blank only adds HfO₂ to HfO₂, which should shift nothing, yet its vacuum step lies 0.21 ± 0.05 V from that of the stack with no layer, for an unknown cause. So the zero of these shifts is unsure by about that much, and those from the blank were mostly more negative than the measured ones.", "threshold_shift_of_all_cells_V": {"mean": 0.1, "standard_error": 0.074, "cells": 126, "mean_from_the_stack_with_no_layer": 0.311}, "r2SCAN": {"vacuum_step_hafnia_less_silica_eV": 0.132, "slab_gap_eV": 3.366, "highest_filled_state_shares": {"Si": 0.0, "O": 0.96, "Hf": 0.04, "Ga": 0.0}, "lowest_empty_state_shares": {"Si": 0.07, "O": 0.57, "Hf": 0.16, "Ga": 0.2}, "threshold_shift_V": -0.82, "largest_force_left_eV_per_angstrom": 0.048, "dopants": {"Ga": {"effective_coordination_number": 4.06, "oxygen_bond_angstrom": 1.868, "share_of_its_oxygens_on_Si": 0.5, "share_of_its_oxygens_on_Hf": 0.57}}, "Si_O_Si_bridges": 39, "oxygens_on_one_Si": 18, "O_O_bonds": 0}, "structure_from_the_learned_potentials": {"cell_angstrom": [10.5, 10.5, 28.0], "elements": "Si O O O O O O O O O Si O Si O O Si Si Si O O O O Si O O O O O Si O O Si O O O Si Si O O O O O O O O Si O Si O O Si Si Si O Si Si Si Si O O Si O O Si O O O Si O O Si O O O Hf Hf Hf O O Hf Hf O O O O Hf O O O Hf O O Hf O O O Hf O O Hf Hf Hf O Hf O O O O Hf O Hf O O O Hf Hf O O O O Hf O Hf O Hf O O O O Hf O O O O O O O Hf O O O O Hf Hf Ga O O Ga Ga Ga O O O O", "tags": "1011111110001011000010010010010011111100010010001011111110001100110001112112111111112222111212121212212112212222211121222121221212221121112112221111111111", "positions_angstrom": [[10.358, 4.298, 15.041], [1.604, 3.578, 8.811], [9.139, 1.554, 9.791], [9.867, 1.874, 12.373], [0.751, 5.655, 15.258], [8.321, 9.61, 9.894], [4.39, 0.302, 13.337], [6.07, 4.484, 10.188], [4.886, 9.495, 11.033], [5.848, 6.997, 9.174], [1.526, 3.075, 7.278], [8.261, 9.441, 5.546], [9.193, 2.507, 11.073], [1.726, 1.472, 7.212], [9.266, 8.495, 12.054], [0.285, 7.232, 15.279], [8.939, 3.014, 6.193], [4.393, 4.19, 7.22], [9.164, 0.213, 7.67], [5.529, 4.785, 6.161], [4.927, 2.42, 11.555], [5.599, 0.946, 6.375], [9.341, 0.075, 6.052], [10.135, 0.894, 14.687], [7.541, 5.536, 7.731], [2.897, 3.779, 6.614], [4.162, 6.167, 15.233], [0.413, 10.182, 5.79], [8.28, 0.438, 8.99], [1.519, 7.902, 14.46], [4.138, 5.215, 8.452], [7.196, 8.347, 6.179], [10.177, 3.741, 10.644], [6.744, 9.79, 12.807], [0.279, 8.414, 10.061], [0.458, 1.766, 13.585], [1.651, 9.012, 9.548], [6.161, 4.311, 12.873], [1.435, 9.415, 8.03], [3.192, 10.084, 6.142], [8.231, 4.339, 5.489], [7.662, 2.875, 11.43], [5.116, 2.912, 7.915], [6.744, 0.899, 8.705], [8.477, 7.012, 9.877], [7.1, 5.345, 6.171], [7.702, 2.66, 7.216], [7.386, 6.855, 8.675], [2.474, 10.312, 10.215], [7.171, 6.848, 5.491], [1.212, 4.02, 10.305], [5.051, 5.666, 9.705], [1.649, 2.473, 17.749], [9.173, 4.493, 13.967], [3.894, 9.533, 9.782], [9.2, 8.375, 10.469], [5.199, 9.565, 12.625], [1.708, 10.411, 6.774], [7.702, 8.119, 7.708], [9.097, 1.572, 5.401], [6.152, 3.442, 11.453], [0.344, 7.985, 16.762], [4.488, 10.1, 8.371], [6.295, 1.896, 7.513], [3.052, 8.108, 9.579], [1.359, 1.01, 17.103], [5.653, 8.899, 6.196], [4.717, 10.113, 6.762], [10.487, 3.394, 6.704], [2.467, 3.438, 11.322], [2.898, 5.032, 11.718], [4.204, 5.856, 11.114], [4.687, 5.981, 22.599], [9.812, 3.895, 16.508], [3.368, 4.225, 15.416], [6.126, 9.484, 21.072], [9.499, 4.393, 18.409], [3.308, 5.033, 13.264], [0.216, 5.907, 18.938], [9.803, 7.736, 18.58], [4.272, 0.891, 18.834], [1.604, 5.545, 10.836], [0.617, 9.274, 18.962], [6.909, 7.053, 12.88], [2.245, 5.983, 22.548], [0.875, 2.483, 21.067], [9.938, 9.482, 22.599], [5.011, 0.734, 20.781], [2.018, 3.647, 16.677], [5.375, 6.123, 13.534], [7.724, 9.766, 15.259], [10.26, 7.733, 20.784], [3.321, 8.011, 15.129], [5.012, 7.732, 20.785], [8.496, 6.305, 17.748], [10.261, 4.234, 20.783], [1.709, 9.574, 17.343], [2.245, 2.483, 22.54], [4.585, 8.201, 13.448], [8.791, 4.231, 22.176], [6.128, 2.482, 21.077], [8.068, 8.457, 13.568], [9.938, 5.982, 22.599], [4.521, 7.931, 18.484], [3.055, 2.33, 18.535], [5.011, 4.231, 20.785], [2.287, 0.73, 20.585], [7.237, 2.443, 15.016], [0.876, 5.984, 21.073], [2.245, 9.486, 22.546], [3.539, 4.23, 22.173], [7.496, 2.485, 22.555], [7.539, 4.228, 20.592], [3.019, 7.716, 17.108], [6.406, 2.577, 17.079], [6.648, 5.873, 17.151], [7.539, 0.738, 20.592], [0.438, 2.886, 18.766], [7.538, 7.732, 20.591], [4.686, 9.482, 22.596], [3.539, 0.731, 22.17], [7.492, 4.08, 17.77], [6.125, 5.981, 21.075], [3.778, 2.501, 14.446], [3.54, 7.731, 22.174], [7.496, 9.486, 22.546], [5.737, 9.583, 18.915], [2.289, 4.234, 20.586], [7.873, 1.108, 17.112], [8.79, 7.732, 22.175], [9.939, 2.481, 22.596], [10.26, 0.732, 20.781], [8.405, 9.012, 18.172], [5.122, 0.833, 16.733], [4.686, 2.48, 22.599], [5.853, 2.175, 18.937], [3.269, 9.68, 18.568], [6.987, 9.738, 17.203], [7.496, 5.984, 22.547], [5.005, 3.95, 16.497], [5.524, 6.177, 18.793], [2.288, 7.732, 20.59], [0.876, 9.483, 21.071], [8.792, 0.732, 22.175], [7.473, 4.084, 14.247], [9.317, 7.416, 14.741], [6.664, 5.547, 15.099], [8.455, 1.01, 15.319], [4.101, 0.822, 15.157], [3.472, 1.908, 12.583], [0.843, 3.226, 14.278], [1.836, 1.187, 13.002], [3.045, 9.936, 15.642], [5.838, 7.94, 16.873]]}, "structure_after_r2SCAN": {"cell_angstrom": [10.5, 10.5, 28.0], "elements": "Si O O O O O O O O O Si O Si O O Si Si Si O O O O Si O O O O O Si O O Si O O O Si Si O O O O O O O O Si O Si O O Si Si Si O Si Si Si Si O O Si O O Si O O O Si O O Si O O O Hf Hf Hf O O Hf Hf O O O O Hf O O O Hf O O Hf O O O Hf O O Hf Hf Hf O Hf O O O O Hf O Hf O O O Hf Hf O O O O Hf O Hf O Hf O O O O Hf O O O O O O O Hf O O O O Hf Hf Ga O O Ga Ga Ga O O O O", "tags": "1011111110001011000010010010010011111100010010001011111110001100110001112112111111112222111212121212212112212222211121222121221212221121112112221111111111", "positions_angstrom": [[10.289, 4.423, 14.981], [1.604, 3.578, 8.811], [9.101, 1.569, 9.801], [9.818, 1.921, 12.368], [0.693, 5.779, 15.178], [8.329, 9.596, 9.861], [4.334, 0.433, 13.283], [6.073, 4.518, 10.16], [4.874, 9.579, 11.006], [5.848, 6.997, 9.174], [1.526, 3.075, 7.278], [8.261, 9.441, 5.546], [9.146, 2.544, 11.072], [1.726, 1.472, 7.212], [9.266, 8.557, 12.034], [0.207, 7.352, 15.198], [8.939, 3.014, 6.193], [4.393, 4.19, 7.22], [9.164, 0.213, 7.67], [5.529, 4.785, 6.161], [4.867, 2.517, 11.523], [5.599, 0.946, 6.375], [9.341, 0.075, 6.052], [10.066, 0.988, 14.695], [7.541, 5.536, 7.731], [2.897, 3.779, 6.614], [4.097, 6.311, 15.157], [0.413, 10.182, 5.79], [8.28, 0.438, 8.99], [1.43, 8.025, 14.364], [4.138, 5.215, 8.452], [7.196, 8.347, 6.179], [10.135, 3.767, 10.607], [6.708, 9.936, 12.757], [0.278, 8.374, 10.037], [0.401, 1.843, 13.59], [1.644, 9.003, 9.547], [6.103, 4.427, 12.824], [1.435, 9.415, 8.03], [3.192, 10.084, 6.142], [8.231, 4.339, 5.489], [7.621, 2.921, 11.434], [5.116, 2.912, 7.915], [6.744, 0.899, 8.705], [8.477, 7.004, 9.874], [7.1, 5.345, 6.171], [7.702, 2.66, 7.216], [7.386, 6.855, 8.675], [2.44, 10.32, 10.199], [7.171, 6.848, 5.491], [1.17, 4.05, 10.284], [5.045, 5.679, 9.694], [1.575, 2.67, 17.703], [9.13, 4.611, 13.871], [3.872, 9.563, 9.779], [9.201, 8.37, 10.46], [5.162, 9.695, 12.601], [1.708, 10.411, 6.774], [7.702, 8.119, 7.708], [9.097, 1.572, 5.401], [6.118, 3.505, 11.451], [0.229, 8.126, 16.664], [4.488, 10.1, 8.371], [6.295, 1.896, 7.513], [3.054, 8.123, 9.583], [1.365, 1.196, 17.044], [5.653, 8.899, 6.196], [4.717, 10.113, 6.762], [10.487, 3.394, 6.704], [2.415, 3.503, 11.321], [2.841, 5.114, 11.672], [4.173, 5.891, 11.073], [4.516, 6.163, 22.489], [9.703, 4.061, 16.436], [3.272, 4.383, 15.344], [5.955, 9.666, 20.962], [9.368, 4.559, 18.349], [3.202, 5.178, 13.216], [0.092, 6.074, 18.834], [9.676, 7.893, 18.483], [4.108, 1.066, 18.736], [1.56, 5.591, 10.757], [0.45, 9.465, 18.842], [6.845, 7.196, 12.806], [2.075, 6.165, 22.438], [0.705, 2.666, 20.957], [9.767, 9.665, 22.489], [4.84, 0.916, 20.671], [1.93, 3.829, 16.616], [5.325, 6.258, 13.479], [7.649, 9.879, 15.187], [10.089, 7.916, 20.674], [3.227, 8.14, 15.06], [4.842, 7.914, 20.676], [8.357, 6.454, 17.686], [10.091, 4.416, 20.673], [1.585, 9.732, 17.261], [2.075, 2.666, 22.43], [4.541, 8.34, 13.402], [8.621, 4.414, 22.066], [5.958, 2.665, 20.967], [8.015, 8.582, 13.511], [9.767, 6.165, 22.489], [4.388, 8.093, 18.395], [2.961, 2.58, 18.525], [4.841, 4.414, 20.675], [2.116, 0.913, 20.475], [7.175, 2.586, 14.938], [0.706, 6.166, 20.963], [2.075, 9.669, 22.436], [3.369, 4.413, 22.063], [7.326, 2.668, 22.445], [7.369, 4.411, 20.482], [2.886, 7.866, 17.02], [6.295, 2.723, 17.0], [6.521, 6.012, 17.081], [7.368, 0.92, 20.482], [0.317, 3.046, 18.675], [7.368, 7.915, 20.481], [4.516, 9.664, 22.486], [3.369, 0.913, 22.061], [7.376, 4.227, 17.673], [5.955, 6.164, 20.965], [3.687, 2.653, 14.375], [3.37, 7.914, 22.064], [7.325, 9.668, 22.436], [5.595, 9.745, 18.804], [2.119, 4.417, 20.477], [7.742, 1.242, 17.04], [8.62, 7.914, 22.065], [9.769, 2.664, 22.486], [10.089, 0.914, 20.671], [8.255, 9.138, 18.065], [4.978, 1.001, 16.651], [4.516, 2.662, 22.489], [5.703, 2.341, 18.832], [3.131, 9.829, 18.493], [6.848, 9.877, 17.114], [7.326, 6.166, 22.438], [4.922, 4.116, 16.397], [5.397, 6.345, 18.706], [2.118, 7.915, 20.48], [0.706, 9.665, 20.961], [8.621, 0.915, 22.066], [7.434, 4.232, 14.198], [9.228, 7.497, 14.668], [6.618, 5.706, 15.02], [8.357, 1.133, 15.264], [3.962, 0.966, 15.09], [3.398, 2.019, 12.551], [0.77, 3.321, 14.246], [1.777, 1.271, 12.993], [2.937, 10.06, 15.548], [5.688, 8.092, 16.759]]}, "run_times": ["melt and quench of 2 cells with the learned potential PET-MAD, 64 runs (154 atoms): 1,950 to 4,652 s each on 4 vCPUs (AMD EPYC, Intel Xeon).", "r²SCAN relaxation, 128 runs (154 atoms): 86 to 663 s each on 16 vCPUs (AMD EPYC, Intel Xeon).", "HSE06 single point, 4 runs (154 atoms): 330 to 685 s each on 16 vCPUs (AMD EPYC, Intel Xeon)."]}